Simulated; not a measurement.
{"formula": "BaCu4Si2", "space_group": "I4/mcm", "property": "relaxed structure and formation energy", "method": {"name": "r²SCAN", "program": "dft", "known_error": "On alloys and other crystals with few anions or none in our tests, it missed measured formation enthalpies by 0.05 eV per atom and volumes by 1.5% on average. Its competing phases and elements may have used any of our builds. Put on one zero, their energies agreed within 0.13 meV per atom in nine of ten, but about one magnetic run in fifty ended in another state."}, "notes": ["A learned potential took the relaxation's first steps, and DFT finished it. No distortion of lower symmetry was looked for, except any that an order of spins or orbitals brings, so the crystal may be unstable against one.", "The hull is built from a list of measured and predicted phases of these elements, in the same method. Most of those were relaxed by a learned potential and then loosely by DFT, which in a few left the potential's cell as it was.", "In our tests the cohesive energies of 22 transition metals missed by 0.4 eV per atom on average, and a compound carries its elements' errors in proportion.", "The states at the Fermi level are averaged over about 0.1 eV.", "The formation energy is relative to bcc Ba, fcc Cu and diamond Si.", "Our list of phases has no other structure of this formula, so none was compared."], "values": {"formation_energy_eV_per_atom": -0.182, "energy_above_hull_meV_per_atom": 77, "cohesive_energy_eV_per_atom": 4.03, "band_gap_eV": 0.0, "states_at_fermi_level_per_eV_per_atom": 0.38, "unenhanced_sommerfeld_coefficient_mJ_per_K2_per_mol_of_atoms": 0.89, "density_g_per_cm3": 6.57, "volume_Å3_per_atom": 16.16, "magnetic_order": "none", "dimensions_of_bonding": 3, "is_polar": false, "nearest_neighbours_Å": {"Cu–Cu": 2.35, "Cu–Si": 2.4, "Ba–Cu": 3.12}, "neighbours": {"Ba": "8 Cu at 3.12 Å, 8 Si at 3.52 Å and 2 Ba at 3.57 Å", "Cu": "4 Cu (1 at 2.35, 2 at 2.57 and 1 at 2.72 Å), 4 Si (1 at 2.40, 2 at 2.59 and 1 at 2.64 Å) and 2 Ba at 3.12 Å", "Si": "8 Cu (2 at 2.40, 4 at 2.59 and 2 at 2.64 Å), 1 Si at 3.33 Å and 4 Ba at 3.52 Å"}, "lowest_mixture_of_other_formulas": [{"formula": "BaCu9Si4", "space_group": "I4/mcm", "share_of_atoms": 0.4, "formation_energy_eV_per_atom": -0.218, "structure_is_from": "the Materials Project"}, {"formula": "Ba2CuSi3", "space_group": "Fddd", "share_of_atoms": 0.343, "formation_energy_eV_per_atom": -0.499, "structure_is_by_analogy": true}, {"formula": "Cu", "share_of_atoms": 0.257}], "energy_above_that_mixture_meV_per_atom": 77}, "structure": {"cell": {"a": 7.958, "c": 7.145}, "sites": [["Ba", "4a", 0, 0, 0.25], ["Cu", "16l", 0.142, 0.642, 0.1646], ["Si", "8h", 0.352, 0.852, 0]], "relaxed_in": "r²SCAN", "before_relaxation": {"source": "a calculated one from the Alexandria database", "space_group": "I4/mcm", "cell": {"a": 8.037, "c": 7.217}, "sites": [["Ba", "4a", 0, 0, 0.25], ["Cu", "16l", 0.1424, 0.6424, 0.1652], ["Si", "8h", 0.3519, 0.8519, 0]]}}, "notes_on_the_results": {"notes": ["No lower state came from starting with parallel spins."]}, "run_times": {"relaxation_and_ground_state": ["The learned potential PET-MAD, first guess at the structure, which DFT may not use (14 atoms): 11 s on 4 vCPUs (AMD EPYC).", "r²SCAN single point, 5 runs (14 atoms): from 17 s (192 k-points, light settings) to 40 s (8×8×8 k-mesh) on 4 vCPUs (Intel Xeon), summing to 2.5 min.", "r²SCAN relaxation, 2 runs (14 atoms): 29 s (192 k-points, 5 steps) and 30 s (8×8×8 k-mesh, 4 steps) on 16 vCPUs (Intel Xeon).", "r²SCAN single point with band energies (14 atoms, 192 k-points, bands at 94 k-points): 12 s on 16 vCPUs (Intel Xeon).", "Together these used 30 vCPU-minutes."]}}